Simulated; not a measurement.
{"material": "amorphous SiO₂/largely crystalline HfO₂ with an oxide layer of 75% In and 25% Ca", "family": "dipole layers between amorphous silica and largely crystalline hafnia", "design": {"dopant": "Ca", "codopant": "In", "share": 75}, "added_cations_1e14_per_cm2": {"Ca": 1.81, "In": 5.44}, "method": "Learned potentials made this structure. NEP89 quenched the two films, and PET-MAD relaxed them, and then, with every mass set to 25 u, melted the middle of the stack at 5000 K, held it at 3200 K for 4.5 ps, cooled it to 1400 K in 9 ps and then to 100 K, and relaxed it. r²SCAN at 500 eV (PAW, Γ point, dipole correction) then relaxed it for up to 12 steps, towards 0.12 eV/Å. Atoms tagged 0 stayed where the potentials put them, and those tagged 2 moved as one body. The undoped stacks' and crystalline oxides' values were calculated beforehand in the DFT code, with the same PAW files. A threshold shift is the vacuum step of a blank, which is the same stack with a layer of HfO₂, less this stack's.", "check_against_measurements": "This method missed its check: for six elements, differences between mean shifts were 0.32 V off, where 0.25 was allowed and predicting no change gives 0.44. That supports a large change's direction, and not its size. The other quantities are unchecked. No measured shift was compared for Ca. No measured shift was compared for In.", "limits": "There is no silicon channel, gate metal or fixed charge, and the layer was put at the interface by hand. The potentials have no explicit long-range electrostatics. PET-MAD's energies favour large dipoles more than r²SCAN's do, so it probably exaggerates differences between layers. The slab's free faces can set its gap. The melt's height is fixed by an assumed volume for each oxide, which the added thickness mostly repeats.", "note": "This is one small glass. Its step scatters from glass to glass by 0.6 to 1.2 V, depending on the layer, so only the mean of many is a prediction. A state's shares are as the DFT code divides it among the atoms, and another division would give other shares.", "zero_of_the_shifts": "The blank only adds HfO₂ to HfO₂, which should shift nothing, yet its vacuum step lies 0.26 ± 0.05 V from that of the stack with no layer, for an unknown cause. So the zero of these shifts is unsure by about that much, and those from the blank were mostly more negative than the measured ones.", "threshold_shift_of_all_cells_V": {"mean": -0.485, "standard_error": 0.079, "cells": 127, "mean_from_the_stack_with_no_layer": -0.219}, "r2SCAN": {"vacuum_step_hafnia_less_silica_eV": -1.317, "slab_gap_eV": 3.465, "highest_filled_state_shares": {"Si": 0.04, "O": 0.93, "Hf": 0.0, "In": 0.01, "Ca": 0.02}, "lowest_empty_state_shares": {"Si": 0.03, "O": 0.59, "Hf": 0.1, "In": 0.26, "Ca": 0.01}, "threshold_shift_V": -0.377, "largest_force_left_eV_per_angstrom": 0.094, "dopants": {"Ca": {"effective_coordination_number": 3.83, "oxygen_bond_angstrom": 2.26, "share_of_its_oxygens_on_Si": 0.62, "share_of_its_oxygens_on_Hf": 0.38}, "In": {"effective_coordination_number": 4.66, "oxygen_bond_angstrom": 2.112, "share_of_its_oxygens_on_Si": 0.45, "share_of_its_oxygens_on_Hf": 0.45}}, "Si_O_Si_bridges": 42, "oxygens_on_one_Si": 12, "O_O_bonds": 0}, "structure_from_the_learned_potentials": {"cell_angstrom": [10.5, 10.5, 29.0], "elements": "Si O O O O O Si O O O O O Si Si O Si O O O Si O O O Si O Si Si Si O O Si Si O Si Si Si O O O Si Si O Si O O Si O O O O O Si O Si O O O O Si O Si O Si O O O O O O O O O O O O O O O Hf Hf O O O O O Hf Hf Hf Hf O O O O O O O Hf O Hf Hf O Hf O Hf Hf O O O O O Hf O O O O O O Hf O O O Hf O O Hf Hf O Hf O O Hf O Hf Hf O Hf O O O O O O Hf Hf O O In O O In In O O O In Ca O Ca In O In O O", "tags": "1101111100111111100001001000011101100010000010000010101010100010111001111112221212212121112122112122222122211121121221121211111222122122111222111111111111111111111", "positions_angstrom": [[0.459, 4.136, 12.163], [5.664, 6.487, 14.214], [5.498, 1.942, 7.862], [10.056, 3.572, 15.224], [10.208, 7.135, 15.271], [3.687, 8.054, 9.728], [2.524, 6.957, 9.522], [1.663, 1.729, 14.562], [8.62, 5.064, 6.763], [3.021, 6.167, 8.069], [5.393, 1.925, 12.021], [5.915, 0.84, 14.429], [4.961, 8.528, 10.574], [5.446, 2.152, 13.675], [1.406, 7.99, 13.476], [0.697, 8.408, 14.953], [8.106, 5.559, 11.962], [2.45, 4.68, 5.86], [6.457, 4.384, 8.091], [3.416, 8.642, 6.324], [3.221, 0.674, 7.502], [8.306, 5.772, 9.295], [1.993, 8.897, 7.119], [6.089, 3.212, 7.04], [0.78, 5.472, 13.107], [8.752, 9.887, 7.385], [2.376, 6.126, 6.554], [6.188, 8.374, 7.874], [5.011, 3.895, 6.037], [3.791, 1.636, 9.955], [1.846, 6.634, 12.66], [4.234, 0.994, 11.365], [9.232, 0.253, 6.085], [9.132, 5.936, 10.739], [2.54, 2.215, 13.353], [0.744, 7.982, 7.646], [3.233, 3.182, 7.855], [9.786, 8.64, 7.557], [1.108, 7.626, 9.157], [7.53, 5.58, 7.878], [8.826, 3.444, 6.664], [0.48, 1.343, 7.703], [0.002, 1.269, 6.143], [3.533, 9.895, 5.293], [2.224, 6.461, 11.062], [3.462, 3.5, 6.256], [7.404, 2.807, 6.192], [4.726, 8.61, 7.257], [8.807, 0.345, 8.704], [3.287, 2.171, 5.349], [5.058, 5.002, 11.882], [3.953, 1.818, 8.404], [3.335, 6.372, 13.328], [2.821, 0.724, 5.896], [1.861, 3.309, 12.319], [9.991, 2.781, 5.736], [4.835, 10.036, 11.088], [9.069, 2.975, 8.206], [4.917, 6.306, 12.776], [6.768, 6.92, 7.456], [9.789, 1.638, 8.763], [0.836, 6.633, 6.716], [9.114, 1.964, 11.588], [7.237, 9.408, 7.211], [8.776, 0.637, 12.44], [10.197, 1.69, 10.331], [9.631, 7.421, 10.922], [3.229, 7.18, 5.642], [1.272, 0.677, 5.382], [10.388, 4.802, 10.779], [6.585, 3.341, 13.783], [6.226, 8.538, 9.512], [1.328, 6.745, 18.78], [9.056, 5.38, 20.026], [1.957, 5.353, 16.326], [10.034, 5.354, 23.658], [1.977, 5.36, 23.697], [7.545, 3.612, 21.889], [2.257, 1.942, 18.571], [0.829, 0.105, 23.278], [5.988, 10.375, 17.728], [10.072, 3.604, 21.7], [1.978, 8.854, 23.697], [3.776, 7.049, 17.851], [4.779, 5.366, 23.639], [10.047, 0.25, 19.485], [3.41, 8.859, 22.162], [10.094, 3.537, 19.614], [2.63, 5.269, 18.232], [3.192, 0.072, 18.189], [4.78, 1.865, 23.64], [3.783, 3.483, 18.046], [10.071, 7.106, 21.701], [4.82, 7.111, 21.68], [8.844, 1.99, 19.895], [6.279, 5.144, 19.532], [8.662, 5.362, 22.185], [3.966, 2.754, 14.003], [8.662, 1.862, 22.184], [0.83, 7.107, 23.279], [7.547, 7.114, 21.889], [6.07, 0.114, 23.272], [4.779, 8.863, 23.636], [2.397, 8.65, 18.166], [0.831, 3.606, 23.279], [2.291, 0.106, 21.879], [4.819, 3.609, 21.684], [7.412, 8.801, 15.932], [0.755, 9.139, 19.148], [6.386, 6.956, 17.83], [6.072, 3.613, 23.272], [8.154, 5.551, 15.861], [3.614, 8.699, 19.921], [7.219, 5.364, 23.702], [0.908, 1.729, 20.037], [2.294, 3.609, 21.882], [10.034, 8.862, 23.656], [7.413, 8.819, 17.903], [9.663, 4.5, 17.793], [1.981, 1.855, 23.697], [7.085, 3.543, 17.331], [6.072, 7.114, 23.269], [8.904, 7.22, 18.035], [3.732, 5.384, 20.012], [5.121, 7.031, 19.497], [7.744, 5.425, 18.05], [0.577, 1.256, 17.626], [3.411, 1.858, 22.165], [7.222, 1.865, 23.707], [7.544, 0.115, 21.89], [5.086, 3.488, 19.601], [7.219, 8.865, 23.703], [3.41, 5.361, 22.164], [4.914, 0.004, 19.446], [2.291, 7.109, 21.877], [8.662, 8.864, 22.183], [8.922, 8.928, 20.109], [8.677, 10.451, 18.049], [1.422, 3.864, 18.919], [4.818, 0.112, 21.683], [10.039, 1.856, 23.653], [10.07, 0.102, 21.698], [10.09, 7.336, 19.6], [10.451, 5.269, 16.06], [5.229, 7.616, 11.85], [7.837, 2.572, 10.827], [6.79, 4.021, 11.689], [6.136, 8.786, 19.656], [9.802, 3.069, 12.6], [0.017, 1.303, 15.605], [7.686, 7.173, 14.603], [1.93, 8.417, 16.119], [6.095, 1.794, 19.452], [7.817, 8.629, 13.214], [7.335, 1.509, 17.709], [8.491, 9.177, 11.211], [10.358, 9.779, 14.967], [3.695, 6.84, 15.515], [7.947, 3.489, 15.299], [3.663, 1.832, 20.086], [7.769, 10.336, 14.355], [8.375, 1.43, 15.705], [2.983, 0.962, 12.368]]}, "structure_after_r2SCAN": {"cell_angstrom": [10.5, 10.5, 29.0], "elements": "Si O O O O O Si O O O O O Si Si O Si O O O Si O O O Si O Si Si Si O O Si Si O Si Si Si O O O Si Si O Si O O Si O O O O O Si O Si O O O O Si O Si O Si O O O O O O O O O O O O O O O Hf Hf O O O O O Hf Hf Hf Hf O O O O O O O Hf O Hf Hf O Hf O Hf Hf O O O O O Hf O O O O O O Hf O O O Hf O O Hf Hf O Hf O O Hf O Hf Hf O Hf O O O O O O Hf Hf O O In O O In In O O O In Ca O Ca In O In O O", "tags": "1101111100111111100001001000011101100010000010000010101010100010111001111112221212212121112122112122222122211121121221121211111222122122111222111111111111111111111", "positions_angstrom": [[0.452, 4.061, 12.097], [5.754, 6.32, 13.941], [5.498, 1.942, 7.862], [10.223, 3.503, 14.931], [10.269, 7.174, 14.892], [3.628, 8.106, 9.702], [2.53, 6.949, 9.473], [1.901, 1.789, 14.641], [8.62, 5.064, 6.763], [3.021, 6.167, 8.069], [5.433, 1.926, 11.864], [5.909, 0.856, 14.27], [4.93, 8.528, 10.534], [5.511, 2.184, 13.508], [1.584, 7.93, 13.184], [0.798, 8.406, 14.601], [8.161, 5.532, 11.983], [2.45, 4.68, 5.86], [6.457, 4.384, 8.091], [3.416, 8.642, 6.324], [3.221, 0.674, 7.502], [8.278, 5.753, 9.32], [1.993, 8.897, 7.119], [6.089, 3.212, 7.04], [0.79, 5.404, 13.028], [8.752, 9.887, 7.385], [2.376, 6.126, 6.554], [6.188, 8.374, 7.874], [5.011, 3.895, 6.037], [3.723, 1.606, 9.938], [1.921, 6.492, 12.511], [4.243, 0.977, 11.318], [9.232, 0.253, 6.085], [9.168, 5.908, 10.728], [2.639, 2.241, 13.325], [0.744, 7.982, 7.646], [3.233, 3.182, 7.855], [9.786, 8.64, 7.557], [1.104, 7.626, 9.152], [7.53, 5.58, 7.878], [8.826, 3.444, 6.664], [0.48, 1.343, 7.703], [0.002, 1.269, 6.143], [3.533, 9.895, 5.293], [2.265, 6.277, 10.927], [3.462, 3.5, 6.256], [7.404, 2.807, 6.192], [4.726, 8.61, 7.257], [8.807, 0.345, 8.704], [3.287, 2.171, 5.349], [5.12, 4.984, 11.501], [3.953, 1.818, 8.404], [3.381, 6.111, 13.166], [2.821, 0.724, 5.896], [1.837, 3.226, 12.266], [9.991, 2.781, 5.736], [4.848, 10.029, 11.05], [9.069, 2.975, 8.206], [4.934, 6.16, 12.555], [6.768, 6.92, 7.456], [9.789, 1.638, 8.763], [0.836, 6.633, 6.716], [9.115, 1.93, 11.481], [7.237, 9.408, 7.211], [8.765, 0.605, 12.298], [10.266, 1.66, 10.303], [9.711, 7.366, 10.915], [3.229, 7.18, 5.642], [1.272, 0.677, 5.382], [10.382, 4.737, 10.719], [6.668, 3.338, 13.535], [6.215, 8.509, 9.501], [1.434, 6.664, 18.343], [9.139, 5.323, 19.57], [2.065, 5.416, 15.868], [10.121, 5.298, 23.18], [2.064, 5.304, 23.22], [7.632, 3.556, 21.412], [2.371, 1.882, 18.078], [0.916, 0.049, 22.8], [6.119, 10.327, 17.302], [10.159, 3.548, 21.223], [2.066, 8.798, 23.22], [3.883, 7.025, 17.436], [4.866, 5.31, 23.161], [10.174, 0.197, 19.014], [3.497, 8.803, 21.685], [10.225, 3.476, 19.142], [2.751, 5.207, 17.737], [3.308, -0.0, 17.737], [4.868, 1.809, 23.163], [3.909, 3.434, 17.554], [10.158, 7.05, 21.224], [4.907, 7.055, 21.203], [8.944, 1.942, 19.387], [6.371, 5.102, 19.114], [8.749, 5.306, 21.708], [4.071, 2.874, 13.828], [8.749, 1.806, 21.707], [0.917, 7.051, 22.802], [7.634, 7.058, 21.412], [6.157, 0.058, 22.795], [4.866, 8.807, 23.159], [2.478, 8.598, 17.794], [0.918, 3.55, 22.802], [2.378, 0.05, 21.402], [4.906, 3.553, 21.207], [7.51, 8.683, 15.527], [0.855, 9.052, 18.796], [6.492, 6.903, 17.406], [6.159, 3.557, 22.795], [8.295, 5.508, 15.436], [3.707, 8.655, 19.497], [7.306, 5.308, 23.224], [1.02, 1.715, 19.581], [2.381, 3.553, 21.405], [10.122, 8.806, 23.179], [7.535, 8.751, 17.512], [9.772, 4.481, 17.364], [2.068, 1.799, 23.219], [7.187, 3.505, 16.955], [6.159, 7.058, 22.792], [9.026, 7.156, 17.572], [3.819, 5.313, 19.539], [5.226, 6.966, 19.059], [7.85, 5.376, 17.634], [0.657, 1.085, 17.261], [3.498, 1.802, 21.688], [7.309, 1.809, 23.23], [7.631, 0.059, 21.413], [5.188, 3.443, 19.126], [7.306, 8.809, 23.225], [3.497, 5.305, 21.687], [5.009, -0.048, 18.987], [2.378, 7.053, 21.4], [8.749, 8.808, 21.706], [8.983, 8.852, 19.622], [8.806, 10.372, 17.583], [1.52, 3.785, 18.337], [4.905, 0.056, 21.206], [10.126, 1.8, 23.176], [10.157, 0.046, 21.22], [10.191, 7.267, 19.145], [10.57, 5.277, 15.635], [5.11, 7.583, 11.787], [7.886, 2.534, 10.649], [6.846, 4.001, 11.473], [6.219, 8.732, 19.218], [9.755, 3.031, 12.513], [0.073, 1.232, 15.259], [7.805, 7.064, 14.107], [2.003, 8.437, 15.769], [6.189, 1.738, 19.041], [7.684, 8.631, 12.825], [7.47, 1.466, 17.345], [8.655, 9.202, 10.995], [10.504, 9.787, 14.483], [3.898, 7.021, 15.175], [8.12, 3.448, 14.952], [3.746, 1.795, 19.599], [7.704, 10.267, 14.092], [8.456, 1.385, 15.342], [3.05, 0.946, 12.387]]}, "run_times": ["melt and quench of 2 cells with the learned potential PET-MAD, 64 runs (163 atoms): 2,152 to 5,158 s each on 4 vCPUs (AMD EPYC, Intel Xeon).", "r²SCAN relaxation, 127 runs (163 atoms): 127 to 1,056 s each on 16 vCPUs (AMD EPYC, Intel Xeon).", "HSE06 single point, 4 runs (163 atoms): 449 to 488 s each on 16 vCPUs (AMD EPYC)."]}